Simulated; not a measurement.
{"title": "the first reaction of Cl₂ near the Si–O back bond of (*O)(*Si)(*SiCl)SiCl, on Si(100)-(2×1), with one Cl on each dimer atom", "sort": "an etchant's first reaction at a bond", "process": "chemical etching, by neutral molecules or atoms in a vacuum, with no ions, light or solvent", "equation": "the surface + Cl₂(g) → Cl (on its neighbour Si52) + Cl (on the site's own Si49), with the surface's Si49–Si52 parted", "notation": "A star marks an atom that is bound to the rest of the solid, a dot a dangling bond, and (g) one molecule or atom in the gas.", "surface": "Si(100)-(2×1), with one Cl on each dimer atom. An O atom was put into one of the reacting atom's bonds to the solid.", "molecules": ["Cl₂, chlorine"], "method": {"slab": "The slab was cut from the bulk crystal, with 7 atomic layers and an H-capped back. The lowest 2 layers and their H are held. For this record DFT relaxed all but the 32 held atoms of the slab's 81 (Si₅₆H₁₆OCl₈), in a periodic cell of 10.87 by 10.87 Å at 90° (1.18 nm²) that is 27.5 Å high. The cell's sides and the held atoms' places were set beforehand, with our DFT code, another plane-wave PAW code.", "dft": "Plane-wave PAW DFT in VASP 6.6.1, with a cutoff of 500 eV, a 2×2 mesh of k-points shifted from Γ by 0.5 and 0.5 of a step, Gaussian smearing of 0.01 eV and a dipole correction. Each gas is one molecule in a box, at the same cutoff. The PAW datasets are VASP's Cl_h, H_GW, O_GW_new and Si, whose projectors are applied in real space on slabs. Structures were converged on r²SCAN+rVV10's own forces, to 0.03 eV/Å unless a doubt says otherwise, by our optimiser, in which a learned potential only chooses the next point. Each energy is then a single point from a fresh start, with its total moment held at a whole number. Where a closed shell on a slab had orbitals that polarise easily, or a narrow gap, a start with opposed moments was tried too, and a triplet if that won, if the gap was narrow or, in r²SCAN+rVV10, if one atom had filled and empty levels close together. A molecule with a small gap was tried at other total moments. Other methods began from r²SCAN+rVV10's moments, and on a slab kept an open shell's total. The lowest state is given, and that search can miss a lower one. The values in HSE06-D3(BJ), rev-vdW-DF2 and RPBE are such single points on r²SCAN+rVV10's structures, and not those methods' own minima or saddles. RPBE has no dispersion term, so can put a state that dispersion binds, as it does a large adsorbed molecule, far too high. Short launches in RPBE start each run, seed its spins, and print the charges of r²SCAN+rVV10's orbitals, which they then hold still. Their energies and forces, of which VASP can warn, aren't used. HSE06's exact exchange is on VASP's coarser grid (PRECFOCK = Fast), which by an estimate puts about 1% of such cases off by 0.02 to 0.05 eV, or over 10% of a small value.", "search": "Paths were searched with the potential PET-MAD (PET-MAD-S 1.6, learned from r²SCAN without spin), with D3(BJ) added. From 3 choices of reacting atoms it relaxed 105 poses with the bonds half made, tried to climb from 19 of them to saddles, and drove the bonds from 10 other starts, and found 10 paths, repeats included. The choices were of these sorts: end on; side on. 3 of the lowest paths were then tried in DFT. The record gives one that runs downhill from the gas if there is one, and otherwise the lowest, preferring those without side reactions. Each saddle has a negative curvature in DFT, and was followed down on both sides. A lower path, or another reaction altogether, may exist. Any barrier between the gas and the path's start wasn't searched for in DFT. Beside those counts, a second search from 31 new starts, with another learned potential, offered DFT no further path. Paths that begin after some other reaction were refused.", "clusters": "A value “on a cluster” is the slab's in HSE06-D3(BJ), plus the named method's less HSE06-D3(BJ)'s on H10Cl4OSi6, which is cut from each structure around the reacting atoms, with H on its 10 cut bonds. A gas is its own cluster. Those runs are PySCF's, all-electron and scalar-relativistic (X2C), with density fitting and no counterpoise correction. The functionals are in x2c-TZVPPall with added diffuse functions, and the VV10 and rVV10 terms are evaluated on densities that were converged without them. Whatever the cluster leaves out, such as most of a molecule's binding by dispersion, stays the hybrid's. As a test of the cut, the change from r²SCAN+rVV10 to HSE06-D3(BJ) in the barrier differs by 0.01 eV between cluster and slab, or 2% of that value. In six steps of deposition, ωB97M-V's values on a cluster lay a mean 0.07 eV (6%) from its values on the whole slab in our DFT code, mostly binding more, and 0.19 eV (25%) for one adsorption.", "zero_point_terms": "They are harmonic, from the vibrations of 7 atoms at and around the reacting bonds, with all the others held. DFT's are from central differences of 0.03 Å, which soften the turning of an X–H, so that a free H₂'s or HF's reads up to about 200i cm⁻¹. "}, "known_errors": ["Where 17 saddles from the same search were set against experiments, mostly for small molecules on silicon and metals, r²SCAN+rVV10's energy from the gas was off by 0.38 eV on average (70% of their mean size), and too low in 16. Against seven measured activation energies of eliminations from silanes, halodisilanes and germanes in the gas, r²SCAN+rVV10 with zero-point terms was off by 0.18 eV on average (8%), and missed our mark on the changes between like reactions (0.28 eV off, or about 100% of their mean size). On those molecules ωB97M-V (7%) and CCSD(T) (5%) met our marks. The highest step of one atom's removal didn't predict the measured activation energies of eight whole etches of Si and SiO₂, and missed our mark. Three of those, all by halogens or their atoms, had a stage for which no path to a stable product was found, and the other five were off by 0.8 eV on average (about 80%). These checks, and any counts of repeated searches, are from calculations in our DFT code, another code. The quickest 26 of 28 steps that were searched afresh in both codes had the same sort of outcome, though in one a search found only a part of the path. Their r²SCAN+rVV10 barriers and other energies differed by a mean 0.018 eV (under 2%), and by at most 0.05 eV but for two reaction energies (0.13 and 0.28 eV), whose searches probably found different products. The other 2 weren't compared.", "In a random 44 steps with a whole barrier, a harder search from another seed moved that by a mean 0.04 eV (3%), and lowered no highest saddle by over 0.05 eV, but in two it found only a barrier 0.3 or 0.5 eV (5 or 48%) higher. Of eight with a partial or stray path, it lowered one by 1.05 eV (75% of those barriers' mean). Of 11 with no barrier, it gave a saddle in one. ", "Energies are electronic ones, extrapolated to no smearing, with no zero-point, thermal or entropy terms and no spin–orbit coupling. They hold for this slab and coverage, and the slab's size wasn't varied for this case.", "Only this bond was searched, so the etchant may react more easily at another. "], "doubts": ["Some of these results are doubtful; see the notes after them."], "reacting_bonds": {"mechanism_searched": "A search for the cleavage of just this bond found no path from the whole etchant and surface. So this one asked only for one Cl–Cl bond's parting beside it, and the equation tells what followed.", "how_the_search_began": "end on", "bonds_to_break": ["Cl82–Cl83"], "pairs_that_the_search_drew_together": ["Si49–Cl82"]}, "outcome": "One saddle was found on the path.", "values": [{"quantity": "barrier", "definition": "The energy of the saddle less that of the path's start.", "eV": {"r²SCAN+rVV10": 0.58, "HSE06-D3(BJ)": 0.77, "rev-vdW-DF2": 0.46, "RPBE": 1.05, "ωB97M-V on a cluster": 1.01}, "agreement": "The slab's 3 methods with dispersion span 0.31 eV, or 53% of r²SCAN+rVV10's value.", "zero_point_term_to_add_eV": {"r²SCAN+rVV10": -0.01}}, {"quantity": "saddle's energy from the gas", "definition": "The energy of the saddle less that of the reactants apart. It's negative where the saddle lies below the gas's level.", "eV": {"r²SCAN+rVV10": 0.37, "HSE06-D3(BJ)": 0.56, "rev-vdW-DF2": 0.25, "RPBE": 1.18, "ωB97M-V on a cluster": 0.83}, "agreement": "The slab's 3 methods with dispersion agree on the sign, and span 0.31 eV, or 84% of r²SCAN+rVV10's value. RPBE, without dispersion, has the same sign as r²SCAN+rVV10.", "zero_point_term_to_add_eV": {"r²SCAN+rVV10": 0.0}}, {"quantity": "reverse barrier", "definition": "The energy of the saddle less that of the path's end.", "eV": {"r²SCAN+rVV10": 2.74, "HSE06-D3(BJ)": 2.84, "rev-vdW-DF2": 2.45, "RPBE": 1.96, "ωB97M-V on a cluster": 3.3}, "agreement": "The slab's 3 methods with dispersion span 0.39 eV, or 14% of r²SCAN+rVV10's value.", "zero_point_term_to_add_eV": {"r²SCAN+rVV10": -0.05}}, {"quantity": "largest rise", "definition": "Each method's own largest rise from one state to a later one, between the reactants and the products, among the states that it calculated. In r²SCAN+rVV10 it's from the path's start to the saddle.", "eV": {"r²SCAN+rVV10": 0.58, "HSE06-D3(BJ)": 0.77, "rev-vdW-DF2": 0.46, "RPBE": 1.18, "ωB97M-V on a cluster": 1.01}, "agreement": "The slab's 3 methods with dispersion span 0.31 eV, or 53% of r²SCAN+rVV10's value.", "zero_point_term_to_add_eV": {"r²SCAN+rVV10": -0.01}}, {"quantity": "adsorption energy", "definition": "The energy of the path's start less that of the reactants apart. It's negative where the gas binds, before it reacts. Only places near the reacting sites were searched.", "eV": {"r²SCAN+rVV10": -0.21, "HSE06-D3(BJ)": -0.21, "rev-vdW-DF2": -0.21, "RPBE": 0.12, "ωB97M-V on a cluster": -0.18}, "agreement": "The slab's 3 methods with dispersion agree on the sign, and span 0.00 eV, or 0% of r²SCAN+rVV10's value. RPBE, without dispersion, has the opposite sign to r²SCAN+rVV10.", "zero_point_term_to_add_eV": {"r²SCAN+rVV10": 0.01}}, {"quantity": "reaction energy", "definition": "The energy of the path's end less that of the reactants apart. It's negative where the step releases energy. The product is the minimum in which this path ends, and may not be the lowest.", "eV": {"r²SCAN+rVV10": -2.37, "HSE06-D3(BJ)": -2.28, "rev-vdW-DF2": -2.2, "RPBE": -0.78, "ωB97M-V on a cluster": -2.47}, "agreement": "The slab's 3 methods with dispersion agree on the sign, and span 0.17 eV, or 7% of r²SCAN+rVV10's value. RPBE, without dispersion, has the same sign as r²SCAN+rVV10.", "zero_point_term_to_add_eV": {"r²SCAN+rVV10": 0.05}}], "rate_constants": {"about": "log₁₀ of rates in s⁻¹ over one saddle at one site, by harmonic transition-state theory. Each takes its method's energies, and r²SCAN+rVV10's quantum vibrations of the atoms that the zero-point terms cover, with those under 50 cm⁻¹ raised to that. The spread is that of the methods with dispersion. It isn't the whole error, since tunnelling, other paths, anharmonic motion and the other atoms' entropy are left out. None is given where a barrier is too low for the theory, or from a molecule that the method binds by under 3kT. They haven't been checked against measurements, and aren't rates of growth or etching.", "tables": [{"of": "From the gas over the saddle. It's for a free site and an ideal gas at 1 Torr, and holds while adsorbed molecules mostly desorb again. None is given where they would mostly fill the site.", "rates": [{"celsius": 25, "log10_per_second": {"r²SCAN+rVV10": -4.4, "HSE06-D3(BJ)": -7.6, "rev-vdW-DF2": -2.4, "RPBE": -18.1, "ωB97M-V on a cluster": -12.1}, "spread_in_decades": 9.7}, {"celsius": 250, "log10_per_second": {"r²SCAN+rVV10": -1.4, "HSE06-D3(BJ)": -3.3, "rev-vdW-DF2": -0.3, "RPBE": -9.2, "ωB97M-V on a cluster": -5.8}, "spread_in_decades": 5.5}, {"celsius": 600, "log10_per_second": {"r²SCAN+rVV10": 0.3, "HSE06-D3(BJ)": -0.8, "rev-vdW-DF2": 1.0, "RPBE": -4.4, "ωB97M-V on a cluster": -2.4}, "spread_in_decades": 3.4}]}, {"of": "From the path's start over the saddle. The molecule can desorb instead, so this doesn't rank gases by how readily they react.", "rates": [{"celsius": 25, "log10_per_second": {"r²SCAN+rVV10": 2.3, "HSE06-D3(BJ)": -1.0, "rev-vdW-DF2": 4.2, "RPBE": null, "ωB97M-V on a cluster": -5.0}, "spread_in_decades": 9.2}, {"celsius": 250, "log10_per_second": {"r²SCAN+rVV10": 6.4, "HSE06-D3(BJ)": 4.5, "rev-vdW-DF2": 7.5, "RPBE": null, "ωB97M-V on a cluster": 2.2}, "spread_in_decades": 5.3}]}, {"of": "Backwards from the path's end over the saddle.", "rates": [{"celsius": 25, "log10_per_second": {"r²SCAN+rVV10": -32.4, "HSE06-D3(BJ)": -34.0, "rev-vdW-DF2": -27.6, "RPBE": -19.2, "ωB97M-V on a cluster": -41.8}, "spread_in_decades": 14.2}, {"celsius": 250, "log10_per_second": {"r²SCAN+rVV10": -12.6, "HSE06-D3(BJ)": -13.5, "rev-vdW-DF2": -9.8, "RPBE": -5.1, "ωB97M-V on a cluster": -18.0}, "spread_in_decades": 8.2}, {"celsius": 600, "log10_per_second": {"r²SCAN+rVV10": -2.0, "HSE06-D3(BJ)": -2.6, "rev-vdW-DF2": -0.4, "RPBE": 2.5, "ωB97M-V on a cluster": -5.3}, "spread_in_decades": 4.9}]}]}, "states": {"about": "All of these are r²SCAN+rVV10's, unless a key names another method. An atom's number is its place in the cell, and a bonded neighbour is any atom within about 1.3 times the sum of the covalent radii, which at a saddle can be a mere contact. Energies count from the surface before the step, with any arriving gas far away. An imaginary wavenumber is from DFT's curvature along a direction that the optimiser's model gave, so its size is roughly a lower limit. A slab's gap and edges are those of the whole thin slab at its k-points, surface states and underside included, so they aren't the material's own. Those points omit Γ, so they can overstate even the slab's gap, and serve only to compare states. Where a molecule has no bound empty level, its LUMO is a state of its box. The dipole is the whole cell's, and is positive where its positive end is on top. Bader's charges are left out where their basins were doubtful, and on a slab with covalent bonds between like atoms, where their signs can mislead. Hirshfeld's are on another scale, and are usually several times smaller. ", "in_order": [{"state": "the surface before the step", "is": "a minimum", "bonded_neighbours_Å": {"Si49": "O81 1.63, Cl73 2.04, Si41 2.35, Si52 2.41"}, "hirshfeld_charges_e": {"Si49": 0.24}, "gap_eV": {"r²SCAN+rVV10": 1.71, "HSE06-D3(BJ)": 2.16}, "band_edges_from_the_vacuum_eV": {"r²SCAN+rVV10": {"highest_filled": -6.27, "lowest_empty": -4.56}, "HSE06-D3(BJ)": {"highest_filled": -6.61, "lowest_empty": -4.45}}, "dipole_e_Å": -0.66}, {"state": "the arriving gas", "is": "a molecule of Cl₂", "lengths_Å": {"Cl82–Cl83": 1.99}, "bonded_neighbours_Å": {"Cl82": "Cl83 1.99", "Cl83": "Cl82 1.99"}, "hirshfeld_charges_e": {"Cl82": 0.0, "Cl83": 0.0}, "homo_lumo_gap_eV": {"r²SCAN+rVV10": 3.5, "HSE06-D3(BJ)": 4.8}}, {"state": "the path's start", "is": "a minimum", "energy_eV": -0.21, "lengths_Å": {"Cl82–Cl83": 2.0, "Si49–Cl82": 4.28}, "bonded_neighbours_Å": {"Si49": "O81 1.63, Cl73 2.05, Si41 2.35, Si52 2.41", "Cl82": "Cl83 2.00", "Cl83": "Cl82 2.00"}, "hirshfeld_charges_e": {"Si49": 0.24, "Cl82": -0.01, "Cl83": -0.01}, "gap_eV": {"r²SCAN+rVV10": 1.71, "HSE06-D3(BJ)": 2.16}, "dipole_e_Å": -0.72}, {"state": "the saddle", "is": "a saddle", "energy_eV": 0.37, "lengths_Å": {"Cl82–Cl83": 2.14, "Si49–Cl82": 2.7}, "bonded_neighbours_Å": {"Si49": "O81 1.62, Cl73 2.03, Cl82 2.70, Si41 2.38", "Cl82": "Cl83 2.14, Si52 2.65, Si49 2.70", "Cl83": "Cl82 2.14"}, "hirshfeld_charges_e": {"Si49": 0.26, "Cl82": 0.03, "Cl83": -0.09}, "gap_eV": {"r²SCAN+rVV10": 1.2, "HSE06-D3(BJ)": 1.7}, "dipole_e_Å": -0.77, "other_bonds_since_the_reactants": "Si52–Cl82 formed"}, {"state": "the path's end", "is": "a minimum", "energy_eV": -2.37, "lengths_Å": {"Cl82–Cl83": 2.91, "Si49–Cl82": 2.91}, "bonded_neighbours_Å": {"Si49": "O81 1.63, Cl83 2.06, Cl73 2.10, Si41 2.37", "Cl82": "Si52 2.05", "Cl83": "Si49 2.06"}, "hirshfeld_charges_e": {"Si49": 0.31, "Cl82": -0.04, "Cl83": -0.09}, "gap_eV": {"r²SCAN+rVV10": 1.67, "HSE06-D3(BJ)": 2.12}, "dipole_e_Å": -0.63, "other_bonds_since_the_reactants": "Si49–Cl83 and Si52–Cl82 formed, and Si49–Si52 parted"}]}, "structures": {"about": "Positions in Å of the reacting groups and the atoms that hold them, with the vacuum along +z. The minima and saddles are r²SCAN+rVV10's. The slab is periodic in its plane, so two bonded atoms may be printed a cell apart.", "the path's start": "Si41 4.23 6.77 13.77; Si49 3.56 5.07 15.25; Si52 5.03 3.18 14.98; Cl73 3.63 5.60 17.23; O81 1.99 4.77 14.91; Cl82 2.84 3.19 19.03; Cl83 2.24 1.67 20.17", "the saddle": "Si41 4.25 6.76 13.78; Si49 3.48 5.18 15.39; Si52 5.10 3.12 15.06; Cl73 3.33 6.23 17.13; O81 1.98 4.84 14.88; Cl82 3.37 3.07 17.06; Cl83 2.59 2.46 18.96", "the path's end": "Si41 4.26 6.77 13.85; Si49 2.82 6.16 15.64; Si52 5.43 2.68 14.86; Cl73 2.63 8.22 16.02; O81 1.67 5.29 14.90; Cl82 4.28 3.71 16.21; Cl83 2.68 5.68 17.64"}, "notes_on_the_results": {"doubts": ["By the path's end, Si49–Si52 parted too. The search didn't ask for that, and the energies include it."]}, "run_times": ["relaxations with the learned potential PET-MAD and D3(BJ) (81 atoms): 84 s on 8 vCPUs (AMD EPYC).", "search for the lowest product with the learned potential PET-MAD and D3(BJ), 2 runs (83 atoms): 335 to 452 s each on 16 vCPUs (AMD EPYC).", "search for the step's paths with the learned potential PET-MAD and D3(BJ), 2 runs (83 atoms): 1,521 to 3,897 s each on 16 vCPUs (AMD EPYC).", "starts for a second search with the learned potential PET-MAD and D3(BJ), 2 runs (83 atoms): 135 to 226 s each on 8 vCPUs (AMD EPYC, Intel Xeon).", "searches for saddles and their ends with a learned potential, and not DFT, 2 runs (83 atoms): 40 to 216 s each on one shared H100.", "single points of a molecule or a capped cluster in HSE06-D3(BJ), ωB97M-V, r²SCAN+rVV10, in a triple-zeta basis, in PySCF, 2 runs (2 to 19 atoms): 11 to 188 s each on 8 vCPUs (AMD EPYC, Intel Xeon).", "single points of a molecule or a capped cluster in HSE06-D3(BJ), ωB97M-V, r²SCAN+rVV10, in a triple-zeta basis, in PySCF, 3 runs (21 atoms): 153 to 170 s each on 16 vCPUs (AMD EPYC).", "search for open lines to the bond with the learned potential PET-MAD and D3(BJ) (83 atoms): 430 s on 16 vCPUs (AMD EPYC).", "search for an intact product with the learned potential PET-MAD and D3(BJ) (83 atoms): 362 s on 16 vCPUs (AMD EPYC)."]}